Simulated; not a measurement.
{"formula": "CoPd", "space_group": "P4/mmm", "property": "relaxed structure and formation energy", "method": {"name": "r²SCAN", "program": "dft", "known_error": "On magnetic metals in our tests, it missed measured formation enthalpies by 0.08 eV per atom and volumes by 2% on average. Its competing phases and elements may have used one too. Put on one zero, their energies agreed within 0.13 meV per atom in nine of ten, but about one magnetic run in fifty ended in another state."}, "notes": ["A learned potential took the relaxation's first steps, and DFT finished it. No distortion of lower symmetry was looked for, except any that an order of spins or orbitals brings, so the crystal may be unstable against one.", "The hull is built from a list of measured and predicted phases of these elements, in the same method. Most of those were relaxed by a learned potential and then loosely by DFT, which in a few left the potential's cell as it was.", "In our tests the cohesive energies of 22 transition metals missed by 0.4 eV per atom on average, and a compound carries its elements' errors in proportion.", "The states at the Fermi level are averaged over about 0.1 eV.", "The formation energy is relative to ferromagnetic fcc Co (lower in r²SCAN than its usual form) and fcc Pd (ferromagnetic in r²SCAN, unlike the real metal; the moments lower it by about 10 meV per atom).", "r²SCAN puts the magnetic metals Cr, Fe and Co too low in energy beside many of their compounds, so one that has been made can seem unstable, most of all where that element is among its competing phases. In our tests, the formation energies of CoSb, Co₂P, Zr₂Co, HfCo₂, FeGe, FeSi and Cr₃Si lay about 0.1 to 0.2 eV per atom above measured ones, but those of Pt's alloys with Cr or Fe (CrPt₃, FePt, FePt₃ and Fe₃Pt) lay about as far below.", "r²SCAN can give a metal moments that are too large, or that the real one lacks, and can choose the wrong order."], "structure": {"cell": {"a": 2.64, "c": 3.765}, "sites": [["Co", "1a", 0, 0, 0], ["Pd", "1d", 0.5, 0.5, 0.5]], "relaxed_in": "r²SCAN", "before_relaxation": {"source": "a calculated one from the Alexandria database", "space_group": "P4/mmm", "cell": {"a": 2.668, "c": 3.753}, "sites": [["Co", "1a", 0, 0, 0], ["Pd", "1d", 0.5, 0.5, 0.5]]}}, "values": {"formation_energy_eV_per_atom": 0.059, "energy_above_hull_meV_per_atom": 78, "cohesive_energy_eV_per_atom": 4.35, "band_gap_eV": 0.0, "states_at_fermi_level_per_eV_per_atom": 0.71, "unenhanced_sommerfeld_coefficient_mJ_per_K2_per_mol_of_atoms": 1.68, "density_g_per_cm3": 10.46, "volume_Å3_per_atom": 13.12, "magnetic_order": "ferromagnetic", "kind_of_order_is_decided_in_this_method": true, "net_moment_μB_per_formula_unit": 2.38, "dimensions_of_bonding": 3, "is_polar": false, "nearest_neighbours_Å": {"Co–Co": 2.64, "Pd–Pd": 2.64}, "neighbours": {"Co": "4 Co at 2.64 Å and 8 Pd at 2.65 Å [cuboctahedron]", "Pd": "4 Pd at 2.64 Å and 8 Co at 2.65 Å [cuboctahedron]"}, "lowest_mixture_of_other_formulas": [{"formula": "CoPd2", "space_group": "I4/mmm", "share_of_atoms": 0.75, "formation_energy_eV_per_atom": -0.025, "structure_is_from": "Alexandria"}, {"formula": "Co", "share_of_atoms": 0.25}], "energy_above_that_mixture_meV_per_atom": 78}, "measured": ["Measured on Pd0.5Co0.5 (alloy): band gap 0 eV (metallic, no gap).", "Measured on CoPd (alloy, Fm-3m): saturation moment per atom 1.165 μB (magnetic induction).", "Measured on CoPd (phase not stated): saturation moment per atom 1.16 μB."], "notes_on_the_results": {"notes": ["Another structure of this formula, one built by analogy with a form of MnPd, in space group Pm-3m, lies 21 meV per atom above the crystal.", "The relaxed crystal is itself among the listed phases, one built by analogy with a form of CoPt."]}, "run_times": {"relaxation_and_ground_state": ["The learned potential PET-OMat, first guess at the structure, which DFT may not use (2 atoms): 9 s on 4 vCPUs (AMD EPYC).", "r²SCAN single point, 12 runs: from 5 s (2 atoms, 360 k-points, spin-polarised) to 17 s (4 atoms, 1,458 k-points, spin-polarised, light settings) on 4 vCPUs (AMD EPYC), summing to 1.7 min.", "r²SCAN single point, 4 runs (8 atoms, spin-polarised): from 10 s (700 k-points, light settings) to 20 s (896 k-points, light settings) on 16 vCPUs, summing to 60 s.", "r²SCAN relaxation (2 atoms, 3,380 k-points, spin-polarised, 6 steps): 16 s on 4 vCPUs (AMD EPYC).", "r²SCAN relaxation, 5 runs (spin-polarised): from 10 s (4 atoms, 686 k-points, 8 steps) to 22 s (8 atoms, 360 k-points, 6 steps) on 16 vCPUs, summing to 79 s.", "r²SCAN single point, 2 runs (spin-polarised, light settings): 7 s (2 atoms, 2,704 k-points) and 16 s (4 atoms, 1,400 k-points) on 4 vCPUs (AMD EPYC).", "r²SCAN relaxation (4 atoms, 726 k-points, spin-polarised, 7 steps): 33 s on 4 vCPUs (AMD EPYC).", "r²SCAN relaxation (4 atoms, 3,888 k-points, spin-polarised, 8 steps): 47 s on 16 vCPUs (AMD EPYC).", "r²SCAN single point with band energies (2 atoms, 7,776 k-points, bands at 655 k-points, spin-polarised): 18 s on 4 vCPUs (AMD EPYC).", "Together these used 63 vCPU-minutes."]}}